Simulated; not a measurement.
{"formula": "Pu3SnH", "space_group": "Pm-3m", "property": "plasma frequency and Fermi velocity", "method": {"name": "r²SCAN", "program": "The DFT code and BoltzTraP2 26.3.1", "known_error": "In our tests on 28 metals, its plasma frequencies missed the measured ones by 13% in the median and were mostly too high, most of all in the magnets Fe and FeSn, at 1.7 and 2.6 times the measured."}, "notes": ["BoltzTraP2 interpolated the bands from 85 irreducible k-points. The sums over the Fermi surface are at 300 K, without spin–orbit coupling. The plasma frequency is Drude's, unscreened. All electrons are taken to have one mean free path λ, which isn't calculated. Correlations that make electrons heavier are left out.", "In reality an actinide's 5f bands are much changed by spin–orbit coupling and by correlation, which are left out, so these figures are only a rough guide wherever those bands reach the Fermi level.", "These are the figures of the magnetic order that is given, and can change much with that order.", "The remaining notes are on the crystal's structure and ground state.", "A partly filled 5f shell has several states in r²SCAN, and a calculation can end in one that is up to 0.1 eV per atom above the lowest, with another gap and another ranking of the magnetic orders. In our tests, r²SCAN's volumes for metals with moments on plutonium ran from 6% too small to 10% too large.", "The ground state's moments on plutonium are the spins alone, without the orbital moments that spin–orbit coupling brings. The real moments on plutonium, and their order, may be quite different, and in many such metals they vanish.", "DFT can miss strong correlation in the 5f bands of plutonium, so the real states at the Fermi level may be quite different.", "r²SCAN can give a metal moments that are too large, or that the real one lacks, and can choose the wrong order."], "caution": "The crystal's structure or ground state is in some doubt; see the notes after the results.", "values": {"plasma_frequency_eV": 1.84, "rms_fermi_velocity_1e5_m_per_s": 0.96, "resistivity_times_mean_free_path_1e-16_ohm_m2": 27.5, "spin_polarisation_of_current_percent": -63}, "structure": {"cell": {"a": 4.839}, "sites": [["Pu", "3c", 0, 0.5, 0.5], ["Sn", "1a", 0, 0, 0], ["H", "1b", 0.5, 0.5, 0.5]], "relaxed_in": "r²SCAN", "starting_structure": "a calculated one from the Alexandria database"}, "ground_state": {"method": "r²SCAN", "program": "dft", "energy_above_hull_meV_per_atom": 0, "magnetic_order": "ferromagnetic"}, "notes_on_the_results": {"notes": ["The mean plasma frequency is 0.80 eV for the majority spin and 1.66 eV for the minority spin, which add in squares. In these sums the two spins have 3.12 and 0.08 states per eV and atom, with root-mean-square velocities of 0.42 and 5.36 × 10⁵ m/s. With one relaxation time, the current's spin polarisation is 63%, in favour of the minority spin.", "The remaining notes are on the crystal's structure and ground state.", "Spin–orbit coupling takes the ground state's density of states at the Fermi level from 2.41 to 1.05 per eV per atom. So large a change may come from a sharp peak, and is then unreliable."]}, "run_times": {"this_property": ["r²SCAN single point with band energies, 2 runs (5 atoms, 864 k-points, spin-polarised): 76 s (bands at 40 k-points) and 77 s (bands at 85 k-points) on 4 vCPUs (Intel Xeon).", "r²SCAN single point with band energies (5 atoms, 864 k-points, bands at 320 k-points, spin-polarised): 33 s on 16 vCPUs (Intel Xeon).", "BoltzTraP2, band interpolation and Boltzmann transport, 2 runs (5 atoms): 7 s (16 bands, 85 irreducible k-points) and 8 s (15 bands, 40 irreducible k-points) on 4 vCPUs (AMD EPYC).", "Together these used 20 vCPU-minutes."]}}